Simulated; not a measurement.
{"formula": "Sr3Au4In2Ga2", "space_group": "P-3m1", "property": "relaxed structure and formation energy", "method": {"name": "r²SCAN", "program": "our DFT code", "known_error": "On alloys and other crystals with few anions or none in our tests, it missed measured formation enthalpies by 0.05 eV per atom and volumes by 1.5% on average. Its competing phases and elements may have used any of our builds. Put on one zero, their energies agreed within 0.13 meV per atom in nine of ten, but about one magnetic run in fifty ended in another state."}, "notes": ["A learned potential took the relaxation's first steps, and DFT finished it. No distortion of lower symmetry was looked for, except any that an order of spins or orbitals brings, so the crystal may be unstable against one.", "The values with spin–orbit coupling rest on a further run, with no atom moved. All the others leave it out. In our tests on six compounds, our DFT code and VASP differed by 0.01 eV per atom on average in the coupling's effect on the formation energy.", "The hull is built from a list of measured and predicted phases of these elements, in the same method. Most of those were relaxed by a learned potential and then loosely by DFT, which in a few left the potential's cell as it was.", "In our tests the cohesive energies of 22 transition metals missed by 0.4 eV per atom on average, and a compound carries its elements' errors in proportion.", "The states at the Fermi level are averaged over about 0.1 eV.", "A label such as Sr1 counts that element's sites, in the structure's order.", "The formation energy is relative to fcc Sr (ferromagnetic in r²SCAN, unlike the real metal; the moments lower that metal by about 8 meV per Sr atom), fcc Au, tetragonal In and α-Ga.", "Our list of phases has no other structure of this formula, so none was compared."], "values": {"formation_energy_eV_per_atom": -0.631, "energy_above_hull_meV_per_atom": 67, "cohesive_energy_eV_per_atom": 3.32, "band_gap_eV": 0.0, "states_at_fermi_level_per_eV_per_atom": 0.53, "unenhanced_sommerfeld_coefficient_mJ_per_K2_per_mol_of_atoms": 1.25, "density_g_per_cm3": 8.31, "volume_Å3_per_atom": 25.79, "magnetic_order": "none", "formation_energy_with_spin_orbit_eV_per_atom": -0.641, "band_gap_with_spin_orbit_eV": 0.0, "states_at_fermi_level_with_spin_orbit_per_eV_per_atom": 0.54, "dimensions_of_bonding": 3, "is_polar": false, "nearest_neighbours_Å": {"Au–Ga": 2.67, "Au–In": 2.78, "Sr–Au": 3.22}, "neighbours": {"Sr1": "6 Au at 3.35 Å and 6 Ga at 3.39 Å", "Sr2": "6 Au (3 at 3.22 and 3 at 3.38 Å), 3 Ga at 3.33 Å and 3 In at 3.70 Å", "Au1": "3 Ga at 2.67 Å and 6 Sr (3 at 3.35 and 3 at 3.38 Å)", "Au2": "4 In (3 at 2.78 and 1 at 2.80 Å) and 3 Sr at 3.22 Å", "In": "4 Au (3 at 2.78 and 1 at 2.80 Å), 3 In at 3.35 Å and 3 Sr at 3.70 Å", "Ga": "3 Au at 2.67 Å and 6 Sr (3 at 3.33 and 3 at 3.39 Å)"}, "lowest_mixture_of_other_formulas": [{"formula": "SrAuIn", "space_group": "Pnma", "share_of_atoms": 0.545, "formation_energy_eV_per_atom": -0.745, "structure_is_from": "the Materials Project"}, {"formula": "SrAu2Ga2", "space_group": "P4/nmm", "share_of_atoms": 0.455, "formation_energy_eV_per_atom": -0.64, "structure_is_from": "the Materials Project"}], "energy_above_that_mixture_meV_per_atom": 67}, "structure": {"cell": {"a": 4.621, "c": 15.337}, "sites": [["Sr", "1a", 0, 0, 0], ["Sr", "2c", 0, 0, 0.2667], ["Au", "2d", "1/3", "2/3", 0.1316], ["Au", "2d", "1/3", "2/3", 0.6162], ["In", "2d", "1/3", "2/3", 0.4339], ["Ga", "2d", "1/3", "2/3", 0.8633]], "relaxed_in": "r²SCAN", "before_relaxation": {"source": "a calculated one from the Alexandria database", "space_group": "P-3m1", "cell": {"a": 4.673, "c": 15.473}, "sites": [["Sr", "1a", 0, 0, 0], ["Sr", "2c", 0, 0, 0.2672], ["Au", "2d", "1/3", "2/3", 0.1313], ["Au", "2d", "1/3", "2/3", 0.6195], ["In", "2d", "1/3", "2/3", 0.4344], ["Ga", "2d", "1/3", "2/3", 0.8627]]}}, "notes_on_the_results": {"notes": ["No lower state came from starting with parallel spins. The first, coarse run had moments, which died in the relaxation."]}, "run_times": {"relaxation_and_ground_state": ["The learned potential PET-MAD, first guess at the structure, which DFT may not use (11 atoms): 14 s on 4 vCPUs (AMD EPYC).", "Our DFT code, r²SCAN single point, 5 runs (11 atoms): from 10 s (144 k-points, light settings) to 27 s (432 k-points) on 4 vCPUs (AMD EPYC), summing to 94 s.", "Our DFT code, r²SCAN relaxation, 2 runs (11 atoms, 192 k-points, spin-polarised, 6 steps): 18 to 22 s each on 16 vCPUs (AMD EPYC).", "Our DFT code, r²SCAN single point with band energies (11 atoms, 225 k-points, bands at 116 k-points): 11 s on 16 vCPUs (AMD EPYC).", "Our DFT code, r²SCAN single point with density of states (11 atoms, 98 k-points, 784-point k-mesh for the density of states): 14 s on 16 vCPUs (AMD EPYC).", "Our DFT code, r²SCAN+SOC single point with density of states (11 atoms, 98 k-points, 784-point k-mesh for the density of states): 28 s on 16 vCPUs (AMD EPYC).", "Together these used 32 vCPU-minutes."]}}